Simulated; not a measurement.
{"formula": "La6PtO12", "space_group": "R-3", "property": "band gap", "method": {"name": "HSE06, without phonons or spin–orbit coupling", "program": "dft", "known_error": "In our one test on a magnet of a 4d or 5d metal HSE06's gap was about 2 eV wider than the measured one, and in 44 magnetic insulators of 3d metals it missed by 0.7 eV on average."}, "notes": ["The least direct gap is taken within one spin.", "HSE06's band edges were sought on its k-mesh, at points where the ground state's bands lie at or near their edges, and where its own levels pointed to a narrower gap. So a place that symmetry doesn't fix is usually taken from those bands, and is only rough.", "HSE06 with spin–orbit coupling isn't set up here for magnets.", "Spin–orbit coupling, which is left out, may change this gap.", "Coordinates of k are in the reciprocal axes of the conventional cell.", "The remaining notes are on the crystal's structure and ground state.", "The ground state's two gaps alone don't show whether spin–orbit coupling has inverted the bands.", "The magnetic orders were compared without spin–orbit coupling, which is strong on Pt, and can change which is lowest.", "r²SCAN can choose the wrong magnetic order, or give one to a crystal that really has none."], "caution": "Some of these results are doubtful; see the notes after them.", "values": {"band_gap_eV": 1.05, "gap_type": "indirect, but nearly direct", "valence_top_at": "near k = (0.87, −0.46, 0.25)", "conduction_bottom_at": "zone-boundary point k = (0.5, 0.5, 0)", "least_direct_gap_eV": 1.06, "least_direct_gap_at": "zone-boundary point k = (0.5, 0.5, 0)", "band_gap_with_spin_orbit_eV": null, "sizes_of_the_largest_moments_within_atomic_spheres_μB": {"Pt": 0.69, "O": 0.28}}, "structure": {"cell": {"a": 10.319, "c": 9.938}, "sites": [["La", "18f", 0.0478, 0.2557, 0.6488], ["Pt", "3a", 0, 0, 0], ["O", "18f", 0.0377, 0.2279, 0.405], ["O", "18f", 0.0432, 0.1802, 0.894]], "relaxed_in": "r²SCAN", "starting_structure": "a calculated one from the Alexandria database"}, "ground_state": {"method": "r²SCAN", "program": "dft", "energy_above_hull_meV_per_atom": 51, "band_gap_eV": 0.15, "band_gap_with_spin_orbit_eV": 0.2, "magnetic_order": "ferromagnetic"}, "notes_on_the_results": {"notes": ["At their nearest, the two edges' k-points lie 0.18 Å⁻¹ apart.", "Both edges belong to the minority spin.", "HSE06 can hold up moments and open a false gap in a compound of a 4d or 5d metal that is really a metal, as many ruthenates and molybdates are.", "The remaining notes are on the crystal's structure and ground state.", "A distortion to a lower symmetry strains the crystal by up to 0.5% and shifts atoms by up to 0.06 Å, which is averaged out in the structure that is given.", "By the formula's charges, its Pt has four 5d electrons, and in an octahedron spin–orbit coupling usually leaves such an ion with no moment (J = 0). So the real crystal may well have no moments on Pt, and no order of them. In our tests K₂OsBr₆ and Ba₂YIrO₆ kept their moments even with the coupling, though both are really non-magnetic (Warzanowski et al., doi:10.1103/PhysRevB.108.125120, 2023; and Hammerath et al., arXiv:1707.06027, 2017)."]}, "run_times": {"this_property": ["HSE06 single point with band energies, 2 runs (19 atoms, 3×3×3 k-mesh, spin-polarised): 81 s (bands at 7 k-points) and 84 s (bands at 10 k-points) on 16 vCPUs (AMD EPYC)."]}}